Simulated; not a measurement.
{"formula": "CrAsO4", "space_group": "Pnma", "property": "electronic permittivity and Born charges", "method": {"name": "HSE06 perturbation theory, with the ions held, on the structure from r²SCAN+U (U = 1 eV on Cr), in its magnetic order", "program": "dft", "known_error": "In our tests of HSE06 on 15 magnetic insulators, beside four in which it gave no value or didn't finish, the electronic permittivity was typically 6% from the measured one, and no crystal's mean error was much over 10%, except in two compounds of Eu, whose values were 20 and 51% too high."}, "notes": ["The indices and the reflectance, at normal incidence, hold well below the gap and above the vibrations, and the polarisability is by Clausius and Mossotti's relation. A single permittivity is a mean over directions, and the single index and the reflectance follow from the mean electronic permittivity. The principal indices are listed lowest first, and the birefringence is their spread.", "Tensors have x along a and y in the plane of a and b, and a Born tensor is that of the atom at its site's listed position, with a row for each direction of the field. An element's sites are numbered in the structure's order.", "The structure's stability wasn't tested in HSE06.", "The remaining notes are on the crystal's structure and ground state.", "A real form can lie above another if it is made at high pressure or temperature. DFT can also misrank two forms, as r²SCAN puts rutile above anatase, and hcp Co above bcc.", "In our tests on oxides, the gap in r²SCAN with a U missed measured ones by 0.5 eV on average, and was about as often too wide as too narrow.", "r²SCAN+U can choose the wrong magnetic order, or give one to a crystal that really has none."], "caution": "The crystal's structure or ground state is in some doubt; see the notes after the results.", "structure": {"cell": {"a": 8.991, "b": 6.28, "c": 4.778}, "sites": [["Cr", "4a", 0, 0, 0], ["As", "4c", 0.1807, 0.25, 0.4775], ["O", "4c", 0.1144, 0.25, 0.8162], ["O", "4c", 0.3707, 0.25, 0.4125], ["O", "8d", 0.1253, 0.0246, 0.3267]], "relaxed_in": "r²SCAN+U (U = 1 eV on Cr)", "starting_structure": "a calculated one from the Materials Project"}, "values": {"electronic_permittivity": 3.85, "refractive_index": 1.96, "principal_refractive_indices": [1.951, 1.967, 1.971], "birefringence": 0.02, "reflectance_below_the_gap": 0.106, "electronic_polarisability_Å3_per_formula_unit": 7.85, "electronic_permittivity_tensor": [[3.87, 0, 0], [0, 3.88, 0], [0, 0, 3.81]], "born_charges_e": [{"site": "Cr", "mean": 3.41, "tensor": [[3.2, -0.39, 0.49], [0.31, 3.7, 0.38], [0.36, -0.74, 3.34]]}, {"site": "As", "mean": 4.14, "tensor": [[4.48, 0, -0.33], [0, 3.62, 0], [0.32, 0, 4.33]]}, {"site": "O1", "mean": -1.97, "tensor": [[-1.51, 0, 0.85], [0, -1.94, 0], [0.91, 0, -2.45]]}, {"site": "O2", "mean": -1.99, "tensor": [[-2.88, 0, -0.06], [0, -2.13, 0], [-0.36, 0, -0.96]]}, {"site": "O3", "mean": -1.8, "tensor": [[-1.65, -0.33, -0.66], [-0.43, -1.63, -0.71], [-0.69, -0.55, -2.13]]}]}, "ground_state": {"method": "r²SCAN+U", "program": "dft", "energy_above_hull_meV_per_atom": 19, "magnetic_order": "ferromagnetic", "kind_of_order_is_decided_in_this_method": false}, "notes_on_the_results": {"notes": ["The remaining notes are on the crystal's structure and ground state.", "The crystal lies 19 meV per atom above another structure of this formula, one from our own calculations in space group Pbcn.", "The magnetic order is undecided, since the lowest states are too close to rank with confidence.", "The gap depends on the order: in r²SCAN+U and on the same k-points, another state, with opposed spins and no net moment, has a gap that is 0.28 eV wider."]}, "run_times": {"this_property": ["HSE06 single point (24 atoms, 16 k-points, spin-polarised): 33 s on 16 vCPUs (AMD EPYC).", "HSE06 DFPT permittivity and Born charges with their ground state (24 atoms, 16 k-points, spin-polarised): 10 min on 32 vCPUs (AMD EPYC).", "Together these used 5.6 vCPU-hours."]}}